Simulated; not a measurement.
{"material": "amorphous Cu₆₃N₁₆Ti₁₄Ni₇", "family": "amorphous metals", "design": {"base": "Cu", "second": "Ti", "second_percent": 14, "third": "N", "third_percent": 16, "fourth": "Ni", "fourth_percent": 7}, "nominal_atomic_percent": {"Cu": 63.0, "N": 16.0, "Ni": 7.0, "Ti": 14.0}, "method": "One cell of this glass, which learned potentials quenched from the melt and DFT then relaxed. One cell's values scatter about the glass's. Where there is nitrogen, springs keep its atoms from pairing while a cell is hot, so a real melt might lose that nitrogen as gas. So fast a quench leaves more disorder than a real glass has, and the composition may really crystallise or unmix. VASP then calculated the cells in r²SCAN at one k-point, without spin. A cell counts as relaxed if no force is over 0.15 eV/Å. For the moduli, our DFT code relaxed the atoms of this cell further, to a tolerance of 0.01 eV/Å, in r²SCAN at one k-point, at VASP's volume and with spin treated as in VASP. No atom moved by more than 0.07 Å. Our DFT code then relaxed the atoms again under each of six strains, at ±1%. A cell gives no moduli if an atom then moves by over 0.15 Å. One k-point is coarse for a metal, so a finer mesh could move the moduli either way. The moduli are Voigt's averages, an upper bound. Neighbours are counted within the mean of their solid-angle shells (but within 0.4 Å of the sum of their covalent radii for a pair with N), and their means are over the atoms. The mean bond length is over all those pairs. The check against measurements used each kind of bond's median instead, and not this mean. The formation energy is from the elements' crystals and molecules, whose runs had their own cutoff and k-meshes, with no correction.", "check_against_measurements": {"summary": "Against measurements on amorphous metals, this method's mean error, and its root-mean-square error in a change, were: density 3% high and 9% (31 cases); Young's modulus 9% low and 17% (58 cases, and 2 with no value). Over amorphous materials of all sorts, they were 1% high and 2% for 50 bond lengths, and 1% high and 13% for 53 coordination numbers. No formation energy or thermal conductivity was compared. Magnetisations were compared almost only for alloys rich in Fe, Co and Ni. The spins start parallel, so a dilute alloy can keep a moment here and really be no ferromagnet, as Co₄₅Y₅₅ did, with 0.12 T. Moduli for which DFT relaxed the atoms under strain, as here, weren't compared with measurements. In those that were, a learned potential proposed how the atoms shift, which relaxes them less fully, and so gives stiffer values. So this record's method is probably further below measured moduli, on average, than that comparison shows.", "properties": {"density": {"bar": "missed, with an error in a change of 9%, against a bar of 5.5% and 80% for predicting no change", "least_change_taken_as_resolved": "10%"}, "Young's modulus": {"bar": "unchecked", "least_change_taken_as_resolved": "22%"}}}, "caution": "Some of these results are doubtful; see the notes after them.", "atoms_in_the_cell": {"Cu": 64, "N": 16, "Ni": 7, "Ti": 14}, "density_g_per_cm3": 7.535, "youngs_modulus_gpa": 104.421, "mean_coordination": 10.574, "mean_bond_length_angstrom": 2.534, "formation_energy_ev_per_atom": -0.275, "bulk_modulus_gpa": 139.67, "shear_modulus_gpa": 37.96, "failures": [], "structure_from_the_learned_potential": {"cubic_cell_side_angstrom": 10.611, "positions_angstrom": {"Cu": [[7.185, 9.071, 6.319], [10.002, 0.178, 10.016], [4.192, 6.02, 7.151], [7.28, 2.24, 3.357], [2.871, 1.554, 3.197], [7.177, 10.552, 4.447], [2.43, 3.74, 8.687], [10.344, 4.388, 5.568], [10.123, 6.447, 8.382], [5.739, 4.72, 5.593], [7.501, 0.9, 6.655], [2.752, 9.865, 6.916], [0.894, 1.941, 9.138], [3.077, 1.396, 7.951], [4.168, 9.976, 8.951], [5.53, 1.533, 8.029], [7.126, 6.987, 0.055], [0.43, 6.617, 5.651], [1.368, 2.727, 6.688], [4.587, 6.902, 4.743], [1.729, 5.723, 7.558], [6.443, 9.697, 8.454], [8.342, 1.435, 0.947], [7.839, 9.676, 10.546], [9.429, 3.645, 3.272], [4.808, 8.413, 6.813], [5.88, 2.326, 5.596], [7.413, 3.195, 7.62], [1.327, 3.097, 4.344], [9.278, 2.825, 9.759], [3.447, 1.725, 5.516], [0.684, 8.383, 7.537], [0.641, 0.217, 7.408], [7.745, 7.458, 8.394], [3.618, 5.761, 9.66], [7.829, 0.998, 9.067], [8.417, 5.334, 7.056], [10.389, 4.063, 7.992], [5.178, 0.014, 6.094], [1.762, 9.868, 9.358], [6.88, 2.984, 9.983], [3.285, 1.352, 10.393], [2.686, 5.102, 5.295], [4.644, 3.31, 9.425], [4.074, 3.554, 6.943], [6.553, 0.126, 1.979], [5.658, 2.438, 1.52], [2.619, 7.64, 5.988], [9.172, 7.799, 6.368], [8.288, 5.067, 9.589], [5.677, 9.021, 0.298], [5.274, 7.487, 9.049], [8.544, 5.957, 4.759], [2.884, 7.797, 8.417], [9.695, 2.053, 5.204], [5.732, 0.782, 10.365], [7.888, 3.837, 1.334], [6.098, 5.183, 8.512], [9.558, 1.783, 7.587], [6.552, 6.756, 6.411], [1.226, 0.785, 5.1], [8.987, 9.6, 8.136], [4.693, 3.376, 3.704], [7.904, 3.669, 5.233]], "N": [[2.512, 0.678, 1.48], [10.211, 0.918, 1.634], [2.804, 6.289, 3.603], [10.416, 4.233, 1.605], [4.857, 4.747, 2.068], [2.705, 8.461, 1.716], [2.266, 3.398, 2.645], [10.263, 6.344, 10.401], [8.162, 6.704, 2.961], [8.235, 9.471, 3.156], [2.28, 5.58, 0.867], [0.367, 9.538, 3.417], [0.311, 6.994, 2.443], [5.517, 7.166, 3.056], [0.416, 9.15, 0.05], [1.82, 2.973, 10.585]], "Ni": [[3.504, 8.265, 0.042], [9.399, 10.32, 5.867], [5.815, 4.924, 0.422], [5.084, 0.861, 3.758], [0.764, 9.11, 5.274], [9.51, 8.071, 10.143], [3.291, 9.968, 4.58]], "Ti": [[9.398, 5.973, 1.558], [6.989, 8.17, 2.402], [0.841, 2.468, 1.557], [3.892, 10.086, 1.988], [3.99, 6.586, 1.972], [9.543, 0.291, 3.336], [3.304, 3.908, 1.049], [1.874, 7.991, 3.403], [1.184, 7.425, 0.563], [0.702, 4.696, 10.433], [1.38, 5.212, 2.749], [9.585, 8.068, 3.618], [1.016, 10.121, 1.598], [6.461, 5.432, 3.011]]}}, "structure_relaxed_by_dft": {"cubic_cell_side_angstrom": 10.579, "positions_angstrom": {"Cu": [[7.167, 8.852, 6.203], [9.968, 0.126, 9.924], [4.273, 5.976, 7.186], [7.01, 2.326, 3.249], [2.307, 0.762, 3.717], [7.11, 10.576, 4.429], [2.437, 3.679, 8.885], [10.189, 3.828, 5.474], [10.279, 6.506, 8.344], [5.248, 4.65, 5.314], [7.454, 0.666, 6.757], [2.809, 9.813, 6.937], [0.88, 1.897, 9.216], [3.076, 1.346, 8.118], [4.201, 9.927, 8.932], [5.527, 1.612, 7.945], [7.166, 7.103, 0.056], [0.409, 6.125, 5.789], [1.545, 2.836, 6.804], [4.597, 7.068, 4.697], [1.899, 5.584, 7.588], [6.476, 9.587, 8.412], [8.362, 1.506, 0.943], [7.841, 9.684, 0.001], [9.243, 3.535, 3.207], [4.845, 8.283, 6.822], [5.848, 2.258, 5.504], [7.447, 3.122, 7.378], [1.877, 3.119, 4.471], [9.277, 2.831, 9.648], [3.399, 1.464, 5.674], [0.625, 8.455, 7.217], [0.716, 0.297, 7.383], [7.684, 7.279, 8.238], [3.505, 5.802, 9.664], [7.864, 0.99, 9.047], [8.622, 5.243, 6.955], [10.505, 4.101, 8.009], [5.226, 10.51, 6.19], [1.776, 9.87, 9.321], [6.932, 3.071, 9.795], [3.296, 1.414, 10.562], [2.835, 5.239, 5.245], [4.679, 3.378, 9.376], [3.938, 3.499, 6.948], [6.43, 0.282, 1.926], [5.597, 2.579, 1.301], [2.516, 7.589, 5.962], [9.171, 7.614, 6.267], [8.435, 5.165, 9.625], [5.665, 9.051, 0.268], [5.248, 7.389, 9.102], [8.866, 5.818, 4.55], [2.791, 7.76, 8.373], [8.601, 1.954, 5.124], [5.714, 0.84, 10.248], [7.791, 3.882, 1.26], [6.28, 5.163, 8.382], [9.601, 1.894, 7.376], [6.641, 6.424, 6.116], [0.394, 1.43, 5.228], [8.949, 9.417, 8.103], [4.378, 3.098, 3.57], [7.485, 4.039, 5.041]], "N": [[2.452, 0.754, 1.726], [10.199, 0.938, 1.596], [2.858, 6.354, 3.559], [10.486, 4.197, 1.782], [4.954, 4.887, 1.882], [2.686, 8.487, 1.678], [2.496, 3.502, 2.721], [10.123, 6.241, 10.405], [8.153, 6.803, 2.941], [8.253, 9.54, 3.223], [2.258, 5.611, 0.853], [0.405, 9.525, 3.371], [0.33, 7.022, 2.449], [5.495, 7.292, 2.99], [0.392, 9.104, 10.544], [1.85, 2.912, 0.093]], "Ni": [[3.468, 8.306, 10.574], [9.406, 10.159, 5.882], [5.84, 5.065, 0.239], [4.929, 0.714, 3.799], [1.095, 9.628, 5.15], [9.453, 7.989, 10.124], [3.621, 9.514, 4.699]], "Ti": [[9.392, 5.923, 1.675], [6.999, 8.302, 2.409], [1.043, 2.404, 1.79], [3.882, 10.094, 1.968], [3.963, 6.673, 1.919], [9.589, 0.359, 3.316], [3.342, 3.978, 1.069], [1.88, 8.035, 3.375], [1.139, 7.362, 0.556], [0.662, 4.6, 10.554], [1.409, 5.22, 2.825], [9.565, 8.125, 3.66], [0.993, 10.083, 1.517], [6.439, 5.566, 2.96]]}}, "notes_on_the_results": {"known_limit": "A later test found that the cells of amorphous Cu₆₃N₁₆Ti₁₄Ni₇ have partly unmixed. On average, Cu is 90% of the atoms in a cell's richer half and 38% in the other, where a random mix would give about 71% and 55%. The means over the cells may therefore depend on their size, and needn't be a uniform film's."}, "run_times": ["melt and quench on the learned potential PET-MAD-S 1.6, 6 runs (99 to 101 atoms): 5,612 to 10,035 s each on 4 vCPUs (AMD EPYC, Intel Xeon).", "tight r²SCAN relaxation in our DFT code, 6 runs (99 to 101 atoms): 25 to 34 s each on 16 vCPUs (AMD EPYC).", "r²SCAN relaxations in our DFT code at a strain of each sign, 13 runs (99 to 101 atoms): 50 to 107 s each on 16 vCPUs (AMD EPYC)."]}